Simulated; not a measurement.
{"formula": "LiV3Cl8", "space_group": "R-3m", "property": "magnetocrystalline anisotropy and orbital moments", "method": {"name": "r²SCAN with spin–orbit coupling, by second variation with a local stand-in for r²SCAN's exchange–correlation kernel in the spins' response", "program": "dft", "known_error": "On 20 ferromagnetic metals in our tests, given their measured structures and orders, it had the measured easy direction for 15 and the anisotropy constant within a factor of two for 10, but another order can reverse its sign."}, "notes": ["These values belong to the calculated collinear order, which may well not be the real one, and another order would have others.", "The finest k-mesh has 1,944 points, with 144 empty bands and a smearing of 0.1 eV.", "The remaining notes are on the crystal's structure and ground state.", "r²SCAN+U+rVV10 can choose the wrong magnetic order, or give one to a crystal that really has none."], "caution": "The crystal's structure or ground state is in some doubt; see the notes after the results.", "values": {"anisotropy_constant_MJ_per_m3": null}, "structure": {"cell": {"a": 7.179, "c": 17.241}, "sites": [["Li", "3a", 0, 0, 0], ["V", "9e", 0.5, 0, 0], ["Cl", "6c", 0, 0, 0.2529], ["Cl", "18h", 0.1613, 0.8387, 0.5894]], "relaxed_in": "r²SCAN+U+rVV10 (U = 1 eV on V)", "starting_structure": "a guess, made by putting other elements into another crystal's structure, and relaxing or resizing it with learned potentials"}, "ground_state": {"method": "r²SCAN+U+rVV10", "program": "dft", "energy_above_hull_meV_per_atom": 0, "magnetic_order": "ferromagnetic", "kind_of_order_is_decided_in_this_method": false}, "notes_on_the_results": {"notes": ["None of the figures below is given as a value, since it is an oxide or a halide that comes out as a metal, which is often false and then spoils the anisotropy.", "Spin–orbit coupling is added to the collinear state by second variation. In r²SCAN the spin moments within atomic spheres are V 2.25 μB. This calculation leaves out the U, so its moments and gap differ from the ground state's. The net spin moment gives μ₀M = 0.36 T.", "The spins come out lying in the plane at right angles to c. Along c they cost 0.0279 meV per magnetic atom more, so K = −0.052 MJ/m³, to within about 0.015 from the k-points and their smearing.", "Orbital moments within atomic spheres, in second variation, with the spins along c and then along a, and positive where parallel to the atom's spin: V −0.030 and −0.032 μB.", "The remaining notes are on the crystal's structure and ground state.", "The crystal's relaxation began in space group C2/m with 12 atoms in the primitive cell, and ended within 0.03 Å of the higher symmetry of space group R-3m.", "The magnetic order is undecided, since the lowest states are too close to rank with confidence.", "The ground state's Fermi level lies about 0.2 eV below a gap of about 2.4 eV, with 1 hole between them for every 12 atoms.", "The crystal comes out as a metal with its U, which suits insulators: a U favours moments, and an order of charges or orbitals that would open a gap can be missed."]}, "run_times": {"this_property": ["r²SCAN single point with force-theorem magnetic anisotropy, 2 runs (12 atoms, 243 k-points, spin-polarised): 53 s and 68 s (1,944-point k-mesh for the non-self-consistent bands) on 16 vCPUs.", "pymatgen, Ewald sums of magnetic dipoles: 1 s on 4 vCPUs (AMD EPYC).", "Together these used 32 vCPU-minutes."]}}